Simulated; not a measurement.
{"formula": "CeNi5Sn", "space_group": "P6_3/mmc", "property": "band gap", "method": {"name": "HSE06, without phonons or spin–orbit coupling", "program": "dft", "known_error": "In our tests HSE06 closed several narrow gaps, of up to 0.3 eV, and an optical one of 0.75 eV. A zero can also be false where the real crystal has a lower symmetry."}, "notes": ["The remaining notes are on the crystal's structure and ground state.", "r²SCAN leaves the 4f electron of trivalent Ce at the Fermi level, which can make an insulator a metal. A partly filled 4f shell has several states in r²SCAN, and a calculation can end in one that is up to 0.1 eV per atom above the lowest."], "caution": "The crystal's structure or ground state is in some doubt; see the notes after the results.", "structure": {"cell": {"a": 4.844, "c": 19.552}, "sites": [["Ce", "2a", 0, 0, 0], ["Ce", "2c", "1/3", "2/3", 0.25], ["Ni", "2b", 0, 0, 0.25], ["Ni", "2d", "1/3", "2/3", 0.75], ["Ni", "4f", "1/3", "2/3", 0.5431], ["Ni", "12k", 0.1663, 0.3326, 0.6462], ["Sn", "4f", "1/3", "2/3", 0.0878]], "relaxed_in": "r²SCAN", "starting_structure": "a measured one from the Crystallography Open Database"}, "values": {"band_gap_eV": 0.0}, "ground_state": {"method": "r²SCAN", "program": "dft", "energy_above_hull_meV_per_atom": 0, "band_gap_eV": 0.0, "band_gap_with_spin_orbit_eV": 0.0, "magnetic_order": "antiferromagnetic"}, "notes_on_the_results": {"notes": ["The remaining notes are on the crystal's structure and ground state.", "DFT often gives a metal weak moments that the real one lacks, so this one's may not be real."]}, "run_times": {"this_property": ["HSE06 single point with band energies, 2 runs (56 atoms, 6 k-points, bands at 3 k-points, spin-polarised): 1.8 to 2.3 h each on 32 vCPUs (AMD EPYC).", "PBEsol+U single point (56 atoms, 6 k-points, spin-polarised): 6.2 min on 16 vCPUs (Intel Xeon).", "PBEsol+U search for the lowest filling of the orbitals, with its SCF unconverged (56 atoms, 6 k-points, spin-polarised, light settings): 21 min on 4 vCPUs (AMD EPYC).", "HSE06 single point with band energies, with its SCF unconverged (56 atoms, 6 k-points, bands at 3 k-points, spin-polarised): 22 min on 32 vCPUs (Intel Xeon).", "Together these used 147 vCPU-hours."]}}